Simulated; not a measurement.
{"formula": "La2Zr2O7", "space_group": "Cmc2_1", "property": "Seebeck coefficient against doping and temperature", "of": {"carriers": "holes"}, "method": {"name": "Boltzmann equation at a constant relaxation time, on HSE06's bands with spin–orbit coupling, as our own script fitted them to its levels and r²SCAN's", "program": "The DFT code and BoltzTraP2 26.3.1", "known_error": "In our only tests with gaps over 1 eV in r²SCAN, on three oxides and TiCoSb, whose gaps reach 2.2 eV, it fell short of all 14 measured coefficients, typically by a third. Our checks add no k-points between the lines that a note describes, so a value can occasionally be off by several times what they show, above all where many bands cross near an edge, as in a supercell."}, "notes": ["Each mass is that of one parabolic band with as many holes and the same conductivity or Seebeck coefficient.", "The values without an axis are for grains of all orientations side by side.", "While one sign of carrier conducts, the coefficient depends on how the relaxation time changes with energy, and not on its length. The second set of values has scattering in proportion to the density of states, which in doped crystals missed measurements by more, nearly always falling short, and sometimes had the wrong sign.", "Doping only moves the Fermi level in the static crystal's bands, which is crude at 10²¹ per cm³. Phonon drag and polarons are left out, and whether the crystal can be so doped or so heated isn't calculated.", "The remaining notes are on the crystal's structure and ground state.", "The gap in r²SCAN is typically 20 to 30% too narrow, by our tests."], "caution": "Some of these results are doubtful; see the notes after them.", "structure": {"cell": {"a": 4.087, "b": 27.558, "c": 5.79}, "sites": [["La", "4a", 0, 0.0566, 0], ["La", "4a", 0, 0.2161, 0.4416], ["Zr", "4a", 0, 0.3423, 0.4534], ["Zr", "4a", 0, 0.4461, 0.9679], ["O", "4a", 0, 0.0415, 0.4389], ["O", "4a", 0, 0.1483, 0.9399], ["O", "4a", 0, 0.2849, 0.6849], ["O", "4a", 0, 0.2898, 0.195], ["O", "4a", 0, 0.3901, 0.7405], ["O", "4a", 0, 0.4114, 0.2746], ["O", "4a", 0, 0.4861, 0.6374]], "relaxed_in": "r²SCAN", "starting_structure": "a guess, made by putting other elements into another crystal's structure, and relaxing or resizing it with learned potentials"}, "values": {"net_doping_per_cm3": [1e+18, 1e+19, 1e+20, 1e+21], "seebeck_coefficient_microvolt_per_K": {"300 K": [743, 545, 349, 169], "600 K": [824, 626, 428, 232], "900 K": [867, 668, 470, 273]}, "seebeck_coefficient_with_scattering_by_density_of_states_microvolt_per_K": {"300 K": [667, 469, 273, 102], "600 K": [785, 586, 389, 203], "900 K": [848, 649, 451, 259]}, "seebeck_coefficient_by_axis_microvolt_per_K": {"a": {"300 K": [821, 622, 425, 233], "600 K": [888, 689, 491, 293], "900 K": [920, 721, 523, 324]}, "b": {"300 K": [697, 498, 301, null], "600 K": [null, null, null, null], "900 K": [null, null, null, null]}, "c": {"300 K": [735, 537, 341, 160], "600 K": [800, 602, 404, 205], "900 K": [832, 634, 435, 236]}}, "conductivity_over_relaxation_time_1e18_per_ohm_m_s": {"300 K": [0.0045, 0.045, 0.44, 3.7], "600 K": [0.0028, 0.028, 0.28, 2.6], "900 K": [0.0022, 0.022, 0.21, 2.1]}, "conductivity_over_relaxation_time_by_axis_1e18_per_ohm_m_s": {"a": {"300 K": [0.0023, 0.023, 0.23, 2.5], "600 K": [0.0025, 0.025, 0.25, 2.5], "900 K": [0.0026, 0.026, 0.26, 2.6]}, "b": {"300 K": [0.0025, 0.025, 0.24, null], "600 K": [null, null, null, null], "900 K": [null, null, null, null]}, "c": {"300 K": [0.0086, 0.086, 0.84, 7.0], "600 K": [0.0047, 0.047, 0.47, 4.2], "900 K": [0.0032, 0.032, 0.32, 3.0]}}, "fermi_level_below_the_valence_band_top_eV": {"300 K": [-0.16, -0.1, -0.04, 0.03], "600 K": [-0.39, -0.27, -0.15, -0.03], "900 K": [-0.64, -0.46, -0.28, -0.09]}, "conductivity_mass_in_electron_masses": {"300 K": [6.3, 6.3, 6.4, 7.6], "600 K": [10, 10, 10, 11], "900 K": [13, 13, 13, 14]}, "seebeck_mass_in_electron_masses": {"300 K": [6.9, 6.9, 7.0, 7.3], "600 K": [6.5, 6.5, 6.5, 6.3], "900 K": [6.0, 6.0, 6.0, 5.9]}, "highest_power_factor_over_relaxation_time_1e10_W_per_m_K2_s": {"300 K": 11, "600 K": 14, "900 K": 15}, "doping_at_that_power_factor_per_cm3": {"300 K": 1e+21, "600 K": 1e+21, "900 K": 1e+21}, "seebeck_coefficient_at_that_power_factor_microvolt_per_K": {"300 K": 169, "600 K": 232, "900 K": 273}, "gap_of_these_bands_eV": 5.32}, "ground_state": {"method": "r²SCAN", "program": "dft", "energy_above_hull_meV_per_atom": 70, "magnetic_order": "none"}, "notes_on_the_results": {"notes": ["The holes are so heavy that they may hop rather than move in bands, which the calculation assumes.", "The bands are r²SCAN's, corrected by a fit to HSE06's own levels at 36 k-points. Near the edges the fit misses a point that is left out of it by about 6 meV, on average.", "The bands have a gap of 5.32 eV, against a gap of 4.24 eV in r²SCAN with spin–orbit coupling. HSE06 places f bands only roughly, so these results would be unreliable if the narrow f bands of La lay near a band edge, which this calculation doesn't tell.", "The sums count the calculated bands' states within 1.2 eV of the band edges, with BoltzTraP2's limit on the Fermi function's argument (fd._FD_XMAX) set to 60. For the second set, our script finds the mean squared velocity at each energy in bins of 0.005 meV, on up to eight randomly shifted k-meshes.", "BoltzTraP2 interpolated the bands from 245 k-points that symmetry leaves distinct, and misses further points near the edges by about 1 meV. The crystal's lattice planes lie up to 13.8 Å apart, so each k-point near a band edge was put on a line of 12 across the zone, at right angles to those planes. As a check, the sums were repeated with lines of half as many, and with a Fourier series that is smoother from one line to the next, each time with other random shifts. That changes the given tables of Seebeck coefficients and conductivities by 5% or less, with a coefficient's size taken as at least 86 μV/K and at most 500. Any that it changes by over 5%, or doesn't give, is null, as is an axis's coefficient wherever its conductivity is. So is any mass or power factor that rests on one, or itself changes by over 10%, or whose best doping isn't settled.", "The highest power factor is sought among the dopings of 10¹⁷ to 10²¹ per cm³ that give the coefficient the carriers' own sign, and leave the Fermi level within 0.5 eV of the gap. At 300, 600 and 900 K it is still rising at one of those limits.", "The remaining notes are on the crystal's structure and ground state.", "The crystal lies 70 meV per atom above another structure of this formula, a measured one (COD 2002248) in space group Fd-3m."]}, "run_times": {"this_property": ["r²SCAN+SOC single point with band energies, 6 runs (22 atoms, 40 k-points): from 40 s (bands at 6 k-points) to 6.8 min (bands at 76 k-points) on 16 vCPUs, summing to 13 min.", "Gaussian-process model of a hybrid's correction to the bands, 3 runs: 1 to 2 s each on 4 vCPUs (Intel Xeon), summing to 4 s.", "HSE06+SOC single point with band energies, 3 runs (22 atoms, 15 k-points, light settings): from 4.6 min (bands at 9 k-points) to 5.2 min (bands at 12 k-points) on 32 vCPUs (AMD EPYC), summing to 15 min.", "BoltzTraP2, band interpolation and Boltzmann transport, 3 runs (22 atoms, 56 bands): from 49 s (130 irreducible k-points) to 73 s (245 irreducible k-points) on 4 vCPUs (AMD EPYC), summing to 2.9 min.", "Together these used 12 vCPU-hours."]}}